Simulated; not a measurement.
{"formula": "NaPt5Ge2", "space_group": "Immm", "property": "optical response and colour of a metal", "method": {"name": "r²SCAN", "program": "dft", "known_error": "In our tests on 21 metals, its reflectance near 633 nm missed the measured one by 4 percentage points in the median, but by 19 to 28 in copper, TiN and AuAl₂, and in an earlier test by 38 in VN."}, "notes": ["The spectrum is that of independent particles, without local fields or spin–orbit coupling. The free electrons' damping isn't calculated, but taken as 0.1 eV. The transitions between bands are smeared by 0.1 eV, and their lifetimes, which would smooth peaks and dips, are left out.", "A reflectance is a flat surface's at normal incidence, and the colour is that of its mirror reflection in daylight. They and ε are means over polarisations. The film is free-standing and has that mean ε, and the sunlight is AM1.5G. The sphere is far smaller than the wavelength, and a value for a range is a mean over photon energy.", "The lowest plasmon is taken as the first energy at which ε₁ rises through zero with an ε₂ under 2, or under 5 if that zero is sharp. The strongest peak of energy loss can lie far higher. Over 8 eV ε₁ often grazes zero, so the plasmon can be many eV wide, and another zero could have counted. Its energy hasn't been tested against measurement."], "structure": {"cell": {"a": 3.868, "b": 7.214, "c": 9.782}, "sites": [["Na", "2a", 0, 0, 0], ["Pt", "2d", 0.5, 0, 0.5], ["Pt", "8l", 0, 0.1971, 0.3538], ["Ge", "4j", 0.5, 0, 0.2473]], "relaxed_in": "r²SCAN", "starting_structure": "a calculated one from the Alexandria database"}, "values": {"unscreened_plasma_energy_of_free_electrons_eV": 4.4, "least_unscreened_plasma_energy_over_polarisations_eV": 3.83, "polarisation_of_plasmon_and_onset": "along b", "lowest_plasmon_eV": 15.32, "interband_onset_eV": null, "reflectance_percent": {"450 nm": 57, "550 nm": 55, "633 nm": 58, "650 nm": 58}, "permittivity_at_633_nm": {"ε1": -2.5, "ε2": 23}, "interband_ε2": {"0.5 eV": 33, "0.75 eV": 31, "1 eV": 29, "1.25 eV": 26, "1.5 eV": 25, "2 eV": 22, "3 eV": 12, "5 eV": 5.5}, "plasmonic_quality_−ε1/ε2_at_633_nm": 0.1, "colour_CIELAB": {"L*": 79, "a*": 2, "b*": -1, "C*": 3}, "sunlight_absorbed_by_an_opaque_piece_percent": 41, "daylight_through_a_10_nm_film_percent": 22, "width_of_hyperbolic_range_eV": 0.0, "absorption_of_a_small_sphere_in_water_um2_per_um3": {"400 to 700 nm": 15, "700 to 1350 nm": 5.0}, "mean_interband_ε2_from_800_to_2500_nm": 29}, "ground_state": {"method": "r²SCAN", "program": "dft", "energy_above_hull_meV_per_atom": 11, "magnetic_order": "none"}, "notes_on_the_results": {"notes": ["The free electrons' plasma energy is 4.40 eV (3.9 along a, 5.3 along b and 3.8 along c). The plasmon is given for light polarised along b, where the crystal conducts best. That polarisation's ε₁ first rises through zero at 1.53 eV, but with an ε₂ of 22 that is too damped to count as a plasmon. The lowest zero that is sharp, or has little loss, is the plasmon at 15.32 eV.", "For light polarised along b, the ε₂ of the transitions between bands is already over 1 at 0.3 eV, the lowest energy that is looked at, so no onset is given. A clear window, in which it stays under 1 just above the plasmon, is looked for only where the plasmon lies under 5 eV.", "At 633 nm, depending on the polarisation, it reflects 59% along a, 60% along b and 55% along c, a contrast of 5 points.", "The absorption of a small sphere of it in water has no strong, clear peak between 0.5 and 5 eV, but rises to 70 μm² per μm³ by 5 eV. The sphere's plasmon needs ε₁ near −3.5 and a small ε₂.", "From 0.75 eV to 1.89 eV, ε₁ is negative for one polarisation and positive for another, and that is the widest of several such stretches. But to count as hyperbolic it has to be larger in size than ε₂ in both, and no such range is 0.05 eV wide. Within that stretch it comes nearest at 1.10 eV, where ε is 8.9 + 24i along a, −10 + 28i along b and 0.60 + 36i along c."]}, "run_times": {"this_property": ["r²SCAN single point with independent-particle optics (8 atoms, 540 k-points, 270-point k-mesh for the optics, 131 bands, k·p interpolation between the k-points): 1.8 min on 4 vCPUs (Intel Xeon)."]}}